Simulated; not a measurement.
{"formula": "Ga4SnSe7", "space_group": "Pc", "property": "the band gap in the modified Becke–Johnson potential, a semilocal stand-in for a hybrid", "method": {"name": "the mBJ potential, starting from the crystal as relaxed in r²SCAN+rVV10", "program": "VASP 6.6.1", "run_in": "mBJ", "in_general": "Tran and Blaha's potential (2009) is made for gaps. It is self-consistent on the ground state's structure and magnetic order, without spin–orbit coupling. In our tests against measured gaps, it erred by 0.2 eV without bias for 29 common s–p semiconductors, where r²SCAN was 0.55 too low. mBJ averaged 0.7 too low for wide-gap insulators, 0.4 for empty d shells and 1.3 for copper(I). Open d shells can be far off. VASP gives the potential and its levels, and our own scripts find the band edges.", "caveats": ["The authors of mBJ fitted its two parameters to the measured band gaps of 23 solids, and this crystal may have been among them."]}, "structure": {"cell": {"a": 7.592, "b": 6.676, "c": 13.044, "beta": 106.78}, "sites": [["Ga", "2a", 0, 0.0614, 0], ["Ga", "2a", 0.2489, 0.4238, 0.5076], ["Ga", "2a", 0.3726, 0.2476, 0.2429], ["Ga", "2a", 0.5031, 0.073, 0.0028], ["Sn", "2a", 0.847, 0.3685, 0.1936], ["Se", "2a", 0.0909, 0.0583, 0.194], ["Se", "2a", 0.2115, 0.2444, 0.9232], ["Se", "2a", 0.3727, 0.413, 0.695], ["Se", "2a", 0.487, 0.2683, 0.4393], ["Se", "2a", 0.6096, 0.0537, 0.1965], ["Se", "2a", 0.7293, 0.2676, 0.9535], ["Se", "2a", 0.9539, 0.2745, 0.4344]], "relaxed_in": "r²SCAN+rVV10", "starting_structure": "a measured one from the Crystallography Open Database"}, "values": {"band_gap_in_mBJ_in_eV": 2.47, "excess_of_the_least_direct_gap_over_the_band_gap_in_mBJ_in_eV": 0.14}, "notes_on_the_results": {"notes": ["Band gap in mBJ, by VASP, on the structure that r²SCAN+rVV10 gave: 2.47 eV, indirect, from the zone-boundary point k = (0.5, 0, 0) to Γ. The least direct gap is 2.61 eV, at Γ. Here k is in the reciprocal axes of the conventional cell.", "The potential's strength c, which follows from the cell's mean of |∇ρ|/ρ, is 1.25. Becke and Johnson's own potential has c = 1.", "Band gap in r²SCAN+rVV10 itself, by our DFT code in the ground state: 2.14 eV, indirect, from the zone-boundary point k = (0.5, 0, 0) to Γ."]}, "run_times": {"this_calculation": ["VASP, mBJ ground state and band-edge search (24 atoms, 18 k-points): 16 min on 16 vCPUs (AMD EPYC)."]}}